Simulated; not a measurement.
{"material": "amorphous Fe₆₆Co₁₉P₁₅", "nominal_atomic_percent": {"Co": 19.0, "Fe": 66.0, "P": 15.0}, "how_its_cells_were_made": "The learned potential PET-OMat-S 1.0 cooled 4 melts of about 100 atoms (starting temperature 1600 to 1700 K) at 18 K/ps, with its pressure corrected to DFT's, to 45% of their starting temperature, and then to 300 K in a few ps. VASP, in r²SCAN at one k-point, with collinear spin from a ferromagnetic start, then relaxed each glass's atoms and volume at 0 K. So fast a quench leaves more disorder than a real glass has, and the composition may really crystallise or unmix.", "cell": "Number 3 of 4. One cell's values scatter about the glass's.", "atoms_in_the_cell": {"Co": 19, "Fe": 66, "P": 15}, "structure": {"method": "A learned potential's quench, relaxed in r²SCAN by VASP.", "cubic_cell_side_angstrom": 10.544, "positions_angstrom": {"Co": [[7.54, 5.15, 4.62], [4.34, 4.28, 7.48], [10.24, 5.86, 8.24], [2.08, 0.47, 9.32], [2.13, 9.44, 3.61], [0.15, 6.71, 6.06], [3.41, 8.44, 1.75], [3.94, 6.07, 2.62], [6.23, 8.1, 8.46], [6.03, 2.21, 7.13], [0.96, 0.74, 4.58], [5.5, 5.05, 0.9], [7.08, 3.36, 2.7], [2.56, 2.95, 8.81], [5.92, 1.35, 3.45], [4.52, 8.36, 6.12], [9.43, 5.51, 0.13], [7.78, 2.63, 5.25], [9.06, 2.05, 7.35]], "Fe": [[8.78, 1.47, 3.35], [2.15, 6.3, 1.01], [0.31, 2.0, 9.19], [10.34, 2.51, 5.37], [0.61, 3.63, 7.42], [9.6, 6.32, 3.99], [5.68, 6.26, 6.81], [0.48, 4.61, 2.01], [9.18, 3.8, 8.96], [1.15, 2.71, 3.26], [8.75, 1.21, 9.78], [5.12, 3.22, 9.61], [2.13, 5.43, 7.33], [4.11, 9.58, 9.75], [9.64, 2.79, 1.07], [5.27, 9.36, 3.82], [8.72, 8.11, 1.65], [3.16, 0.06, 5.46], [2.61, 9.57, 7.6], [8.06, 6.59, 6.38], [5.98, 7.53, 2.11], [2.01, 8.53, 10.03], [6.91, 8.74, 6.1], [3.89, 1.34, 7.75], [10.27, 10.23, 8.19], [7.15, 9.87, 2.14], [10.08, 7.87, 10.06], [1.51, 2.14, 0.76], [8.78, 8.33, 7.93], [4.83, 10.47, 1.62], [2.31, 7.59, 5.86], [7.06, 1.54, 0.98], [0.58, 0.52, 2.31], [9.33, 3.83, 3.58], [5.74, 0.29, 5.79], [4.3, 3.51, 3.42], [9.75, 9.52, 3.53], [7.57, 0.1, 7.72], [7.27, 6.94, 0.02], [8.07, 5.58, 2.09], [0.8, 8.65, 1.74], [0.16, 10.37, 0.03], [4.48, 7.13, 0.06], [7.7, 7.94, 3.86], [8.15, 9.45, 10.05], [3.42, 5.08, 9.66], [1.54, 6.92, 3.51], [3.82, 1.49, 0.0], [3.68, 7.24, 8.16], [3.62, 5.57, 5.28], [0.9, 4.75, 4.95], [1.29, 1.2, 6.98], [3.19, 3.82, 1.16], [9.28, 4.54, 6.14], [6.02, 0.5, 9.53], [5.65, 3.98, 5.34], [0.93, 4.25, 10.04], [7.48, 3.94, 0.18], [3.16, 1.2, 2.99], [5.77, 5.59, 9.12], [9.28, 0.25, 5.83], [0.95, 7.96, 7.92], [0.72, 9.35, 5.87], [7.16, 4.26, 7.34], [2.59, 3.06, 5.91], [5.73, 6.87, 4.57]], "P": [[9.03, 0.25, 1.38], [5.89, 5.21, 3.11], [9.28, 8.28, 5.51], [6.04, 8.94, 0.26], [5.07, 9.82, 7.65], [7.37, 10.41, 4.34], [1.54, 6.39, 9.36], [2.42, 10.36, 1.02], [7.19, 2.45, 8.93], [8.09, 6.01, 8.7], [5.09, 2.47, 1.61], [4.5, 1.96, 5.16], [10.36, 6.67, 1.82], [2.4, 4.69, 3.26], [3.68, 7.78, 3.98]]}}, "density": {"method": "The volume that VASP's r²SCAN gave after the learned potential's quench.", "known_error": "Against 31 measured amorphous metals it was 3% high on average, and its root-mean-square error in a change was 9%.", "g_per_cm3": 7.47}}